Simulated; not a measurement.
{"formula": "U2Co3Al9", "space_group": "Cmcm", "property": "electric field gradients and quadrupole couplings", "method": {"name": "r²SCAN", "program": "dft", "known_error": "In our tests on 74 crystals, none a known magnet or with a U, 83 quadrupole couplings lay typically 10% from the measured ones, but small ones can be far off, and in four salts with nearly degenerate d orbitals Fe's Mössbauer splittings were mostly 1.6 to 3 times too large."}, "notes": ["The gradients are for atoms at rest. Vzz is the tensor's principal value of largest size. A coupling is the size of eQVzz/h, for the isotope's tabulated quadrupole moment Q (Stone, IAEA, INDC(NDS)-0833, 2021). A site's number counts its element's sites in the structure's order.", "Spin–orbit coupling is left out, which can move the gradients at and beside U. In our tests it moved some heavy elements' by next to nothing, and Bi's in Bi₂Se₃ by over half.", "The gradients are those of the magnetic state, whose order, uneven filling of the orbitals or slight distortion can give a site a gradient or an asymmetry that the structure's symmetry forbids. Where it makes a site's atoms differ, the largest is given. An NQR line leaves out the hyperfine field of that order, which would split it.", "The remaining notes are on the crystal's structure and ground state.", "r²SCAN puts the magnetic metals Cr, Fe and Co too low in energy beside many of their compounds, so one that has been made can seem unstable, most of all where that element is among its competing phases.", "A partly filled 5f shell has several states in r²SCAN, and a calculation can end in one that is up to 0.1 eV per atom above the lowest, with another gap and another ranking of the magnetic orders. In our tests, r²SCAN's volumes for metals with moments on uranium ran from 4% too small to 7% too large.", "DFT can miss strong correlation in the 5f bands of uranium, so the real states at the Fermi level may be quite different.", "r²SCAN can give a metal moments that are too large, or that the real one lacks, and can choose the wrong order."], "caution": "Some of these results are doubtful; see the notes after them.", "structure": {"cell": {"a": 12.743, "b": 7.5, "c": 9.167}, "sites": [["U", "8g", 0.1595, 0.1687, 0.25], ["Co", "4a", 0, 0, 0], ["Co", "8e", 0.3276, 0, 0], ["Al", "4c", 0, 0.8715, 0.25], ["Al", "8f", 0, 0.3337, 0.0406], ["Al", "8g", 0.1064, 0.5519, 0.25], ["Al", "16h", 0.1679, 0.1681, 0.5714]], "relaxed_in": "r²SCAN", "starting_structure": "a calculated one from the Materials Project"}, "values": {"sites": {"U": {"Vzz_1e21_V_per_m2": null}, "Co1": {"Vzz_1e21_V_per_m2": -2.08, "asymmetry": 0.13, "isotope": "59Co", "quadrupole_coupling_size_MHz": 21.2, "highest_NQR_line_MHz": 4.53}, "Co2": {"Vzz_1e21_V_per_m2": 0.98, "asymmetry": 0.29, "isotope": "59Co", "quadrupole_coupling_size_MHz": 9.99, "highest_NQR_line_MHz": 2.12}, "Al1": {"Vzz_1e21_V_per_m2": 1.38, "asymmetry": 0.74, "Vzz_axis": "along a", "isotope": "27Al", "quadrupole_coupling_size_MHz": 4.9, "highest_NQR_line_MHz": 1.35}, "Al2": {"Vzz_1e21_V_per_m2": 3.41, "asymmetry": 0.07, "Vzz_axis": "at 72° to its shortest bond (to Co)", "isotope": "27Al", "quadrupole_coupling_size_MHz": 12.1, "highest_NQR_line_MHz": 3.62}, "Al3": {"Vzz_1e21_V_per_m2": -1.56, "asymmetry": 0.85, "Vzz_axis": "along c", "isotope": "27Al", "quadrupole_coupling_size_MHz": 5.51, "highest_NQR_line_MHz": 1.5}, "Al4": {"Vzz_1e21_V_per_m2": 1.5, "asymmetry": 0.1, "Vzz_axis": "at 65° to its shortest bond (to Co)", "isotope": "27Al", "quadrupole_coupling_size_MHz": 5.32, "highest_NQR_line_MHz": 1.59}}}, "ground_state": {"method": "r²SCAN", "program": "dft", "energy_above_hull_meV_per_atom": 21, "magnetic_order": "antiferromagnetic"}, "notes_on_the_results": {"notes": ["In 10²¹ V/m², Vzz comes out as +4.06 (asymmetry 0.34) at U. That isn't given as a value, since the f shell may be partly filled, and this calculation can't be relied on for which of its orbitals are filled.", "By Löwdin's projections, Al2's p orbital along the axis of Vzz holds 0.60 electrons, and the two across it 0.79 each on average; Al3's p orbital along the axis of Vzz holds 0.77 electrons, and the two across it 0.68 each on average; Al4's p orbital along the axis of Vzz holds 0.67 electrons, and the two across it 0.76 each on average. These counts move charge from anions to cations, so they compare only between sites with like neighbours, and to about 0.03 electron. In our tests an imbalance of under 0.2 electron followed the gradient poorly.", "At Co1 and Co2, a coarser mesh of k-points may change the gradient by up to a quarter, or by 0.04 × 10²¹ V/m² where it is small.", "Where the asymmetry is near 1, Vzz's sign and axis say little.", "The remaining notes are on the crystal's structure and ground state.", "The ground state's moments on uranium are the spins alone, without the orbital moments that spin–orbit coupling brings. The real moments on uranium, and their order, may be quite different, and in many such metals they vanish."]}, "run_times": {"this_property": ["r²SCAN single point with electric field gradients, 2 runs (56 atoms, spin-polarised): 2.2 min (72 k-points) and 2.3 min (120 k-points) on 16 vCPUs (AMD EPYC).", "r²SCAN single point (56 atoms, 96 k-points, spin-polarised): 3.7 min on 16 vCPUs (AMD EPYC).", "Together these used 2.2 vCPU-hours."]}}